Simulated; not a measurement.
{"formula": "FeUCl6", "space_group": "C2/m", "property": "orbital make-up of the electronic states", "method": {"name": "r²SCAN+U+rVV10 (U = 2.5 eV on Fe), with Löwdin's projections of the states", "program": "our DFT code", "known_error": "In our tests on eleven compounds of Cr to Ni, VASP's U, which acts on other orbitals than our DFT code's, gave the d states 1 to 9 points more of the valence edge, in one made the lowest empty state another band's, and moved the d states' centre up by up to 0.4 eV and the anion's p down by up to 0.6 in the five where those were compared, while another choice of orbitals often changes a share by 10 to 60% of itself."}, "notes": ["Our DFT code projects the states on free atoms' orbitals, made orthogonal by Löwdin's method, and our own script averages over energy, so counts and shares are approximate.", "A shell's centre is the mean energy of the middle 80% of its filled states, over all its element's atoms, and its marks are the means around their 10% and 90% points. Its count includes its share of the bonds, so a formally empty shell has one too.", "Energies are from the valence-band top, and states are counted down to −12 eV, or −17 for U 6d and Cl 3p. A shell may have gaps between its marks, so its centre is a mean and needn't be a level. Weight in a distant band can pull a mark far out, and the centre too.", "The U lowers the filled states of the shell that it acts on and raises the empty ones, so these figures depend on its size.", "In reality the 5f states of U are much changed by spin–orbit coupling and by correlation, which are left out, so their figures are only a rough guide.", "The shares of the highest filled and the lowest empty state are means over any states that are degenerate with them. Those within 0.3 eV can differ, since a flatter band nearby can outweigh that state.", "The rest of the states lies in shells that aren't named, such as most elements' outer s, or in no orbital, as between the atoms. Most metals' empty p shells aren't projected on, so their neighbours' counts and shares take in part of that weight.", "The d shell of U is wide enough to take in part of the neighbours' states, so its weight in the filled states can be too high.", "The remaining notes are on the crystal's structure and ground state.", "A partly filled 5f shell has several states in r²SCAN, and a calculation can end in one that is up to 0.1 eV per atom above the lowest, with another gap and another ranking of the magnetic orders. In our tests against measurement, r²SCAN bound uranium's fluorides and chlorides too strongly, by 0.06 to 0.24 eV per atom, and most at its highest valences.", "The ground state's moments on uranium are the spins alone, without the orbital moments that spin–orbit coupling brings. The real moments on uranium, and their order, may be quite different, or they may vanish.", "r²SCAN puts the filled 5f levels of uranium too high and the empty ones too low, so the real gap may be much wider than r²SCAN's, as it was by 1.5 to 2 eV in our tests of three dioxides.", "r²SCAN+U+rVV10 can choose the wrong magnetic order, or give one to a crystal that really has none."], "caution": "The crystal's structure or ground state is in some doubt; see the notes after the results.", "structure": {"cell": {"a": 6.29, "b": 11.017, "c": 6.304, "beta": 108.02}, "sites": [["Fe", "2a", 0, 0, 0], ["U", "2d", 0, 0.5, 0.5], ["Cl", "4i", 0.2412, 0, 0.7614], ["Cl", "8j", 0.2383, 0.1609, 0.2406]], "relaxed_in": "r²SCAN+U+rVV10 (U = 2.5 eV on Fe)", "starting_structure": "a calculated one from the Alexandria database"}, "values": {"filled_shells": {"Fe 3d": {"electrons_per_atom": 6.2, "centre_eV": -4.41, "lower_mark_eV": -6.0, "upper_mark_eV": -1.2}, "U 6d": {"electrons_per_atom": 2.1, "centre_eV": null, "lower_mark_eV": null, "upper_mark_eV": -2.8}, "U 5f": {"electrons_per_atom": 2.8, "centre_eV": -0.84, "lower_mark_eV": -3.2, "upper_mark_eV": 0.0}, "Cl 3p": {"electrons_per_atom": 5.4, "centre_eV": -3.16, "lower_mark_eV": -4.8, "upper_mark_eV": -2.0}}, "shares_within_0.3_eV_of_the_valence_band_top_percent": {"U 5f": 90, "Cl 3p": 8, "Fe 3d": 1, "the rest": 1}, "shares_within_0.3_eV_of_the_conduction_band_bottom_percent": {"U 5f": 90, "Cl 3p": 8, "Fe 3d": 1, "the rest": 1}, "shares_of_the_highest_filled_state_percent": {"U 5f": 88, "Cl 3p": 12, "the rest": 1}, "shares_of_the_lowest_empty_state_percent": {"U 5f": 90, "Cl 3p": 6, "Fe 3d": 2, "the rest": 1}, "other_spins_edge_below_the_valence_band_top_eV": 1.38, "other_spins_edge_above_the_conduction_band_bottom_eV": 0.91, "top_and_bottom_have_opposite_spins": false}, "ground_state": {"method": "r²SCAN+U+rVV10", "program": "our DFT code", "energy_above_hull_meV_per_atom": 56, "magnetic_order": "ferrimagnetic", "kind_of_order_is_decided_in_this_method": false}, "notes_on_the_results": {"notes": ["Part of U 6d lies far down, among the s bands, which pull its lower mark down to −15.5 eV, and can pull its centre too, which comes out at −6.22 eV, so neither is given as a value.", "The remaining notes are on the crystal's structure and ground state.", "The magnetic order is undecided, since the lowest states are too close to rank with confidence.", "The electrons with a U may settle in several states, and this is the lowest that a search found in this cell."]}, "run_times": {"this_property": ["Our DFT code, r²SCAN+U+rVV10 single point with density of states (8 atoms, 180 k-points, 1,210-point k-mesh for the density of states, spin-polarised): 3.0 min on 16 vCPUs (Intel Xeon)."]}}